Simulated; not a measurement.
{"formula": "BaCaMgF6", "space_group": "P-31c", "property": "effective masses", "method": {"name": "r²SCAN without spin–orbit coupling or phonons, as the bare bands' conductivity masses, averaged over each edge's carriers at 300 K", "program": "The DFT code and BoltzTraP2 26.3.1", "known_error": "We have no test on bands as narrow as its holes', whose masses depend strongly on the functional, and whose real carriers often hop as small polarons, while in our tests the electrons' masses of 12 semiconductors were 8% off HSE06's."}, "notes": ["A carrier's mass is the harmonic mean over directions.", "The distance to the next band is the least at one k-point, among the states within 0.1 eV of the edge.", "A density-of-states mass gives the effective density of states at 300 K, and can lie under the conductivity mass where a band isn't parabolic.", "The remaining notes are on the crystal's structure and ground state.", "The gap of a halide in r²SCAN is typically 25 to 35% too narrow, by our tests."], "structure": {"cell": {"a": 5.649, "c": 10.852}, "sites": [["Ba", "2b", 0, 0, 0], ["Ca", "2c", "1/3", "2/3", 0.25], ["Mg", "2d", "2/3", "1/3", 0.25], ["F", "12i", 0.0322, 0.3843, 0.6464]], "relaxed_in": "r²SCAN", "starting_structure": "a calculated one from the Alexandria database"}, "values": {"electron_mass_mₑ": 0.57, "electron_density_of_states_mass_mₑ": 0.56, "effective_density_of_conduction_states_at_300_K_per_cm3": 1.1e+19, "conduction_bottom_at": "Γ", "distance_to_the_next_conduction_band_eV": 1.07, "hole_mass_mₑ": 11, "hole_masses_by_direction_mₑ": {"in the ab plane": 13, "along c": 9.4}, "hole_density_of_states_mass_mₑ": 10, "effective_density_of_valence_states_at_300_K_per_cm3": 8e+20, "valence_top_at": "Γ", "distance_to_the_next_valence_band_eV": 0.0}, "ground_state": {"method": "r²SCAN", "program": "dft", "energy_above_hull_meV_per_atom": 76, "magnetic_order": "none"}, "run_times": {"this_property": ["r²SCAN single point with band energies (18 atoms, 48 k-points, bands at 35 k-points): 13 s on 4 vCPUs (AMD EPYC).", "r²SCAN single point with band energies, 4 runs (18 atoms, 48 k-points): from 13 s (bands at 170 k-points) to 19 s (bands at 320 k-points) on 16 vCPUs (AMD EPYC), summing to 61 s.", "BoltzTraP2, band interpolation and Boltzmann transport (18 atoms, 17 bands, 261 irreducible k-points): 8 s on 4 vCPUs (AMD EPYC).", "Together these used 18 vCPU-minutes."]}}